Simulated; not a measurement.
{"formula": "CaHf(AsO4)2", "space_group": "C2/m", "property": "Bader charges", "method": {"name": "r²SCAN, with Bader's analysis of the density", "program": "our DFT code", "known_error": "In our tests on over 100 crystals, our DFT code's and VASP's mean charges of an element differed by 0.01 e in the median, and by about 0.3 e at most, in perchlorates, where our DFT code's match a calculation with all the electrons."}, "notes": ["Sites are numbered by element in the order of the structure's list, and are given only where an element's atoms differ by 0.05 e or more.", "A Bader charge is not an oxidation state: in a salt it's usually smaller, and in an alloy it also counts how the atoms share the space.", "Our own script averages the atoms' charges, and gives any maximum of the density on a bond between two like atoms of a non-metal or metalloid to those atoms.", "The values leave out spin–orbit coupling.", "The remaining notes are on the crystal's structure and ground state.", "The gap in r²SCAN is typically 20 to 30% too narrow, by our tests."], "structure": {"cell": {"a": 8.372, "b": 5.594, "c": 7.188, "beta": 89.81}, "sites": [["Ca", "2a", 0, 0, 0], ["Hf", "2c", 0, 0, 0.5], ["As", "4i", 0.3594, 0, 0.2626], ["O", "4i", 0.2386, 0, 0.4499], ["O", "4i", 0.2726, 0, 0.058], ["O", "8j", 0.0242, 0.2499, 0.7165]], "relaxed_in": "r²SCAN", "starting_structure": "a calculated one, made by putting other elements into a structure from the Materials Project or the Crystallography Open Database and relaxing it with the learned potential PET-OMat"}, "values": {"mean_charges_e": {"Ca": 1.68, "Hf": 2.81, "As": 2.87, "O": -1.28}, "charges_of_unlike_sites_e": {"O1": -1.26, "O2": -1.24, "O3": -1.3}, "mean_basin_volumes_Å3": {"Ca": 12.7, "Hf": 9.9, "As": 7.8, "O": 16.2}}, "ground_state": {"method": "r²SCAN", "program": "our DFT code", "energy_above_hull_meV_per_atom": 30, "magnetic_order": "none"}, "run_times": {"this_property": ["Our DFT code, r²SCAN single point with Bader charges (12 atoms, 240 k-points): 16 s on 4 vCPUs (AMD EPYC)."]}}